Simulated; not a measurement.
{"formula": "CaMg14Ti", "space_group": "P-6m2", "property": "electric field gradients and quadrupole couplings", "method": {"name": "r²SCAN", "program": "dft", "known_error": "In our tests on 74 crystals, none a known magnet or with a U, 83 quadrupole couplings lay typically 10% from the measured ones, but small ones can be far off, and in four salts with nearly degenerate d orbitals Fe's Mössbauer splittings were mostly 1.6 to 3 times too large."}, "notes": ["The gradients are for atoms at rest. Vzz is the tensor's principal value of largest size. A coupling is the size of eQVzz/h, for the isotope's tabulated quadrupole moment Q (Stone, IAEA, INDC(NDS)-0833, 2021). A site's number counts its element's sites in the structure's order.", "The remaining notes are on the crystal's structure and ground state.", "r²SCAN can give a metal moments that are too large, or that the real one lacks, and can choose the wrong order."], "caution": "Some of these results are doubtful; see the notes after them.", "structure": {"cell": {"a": 6.481, "c": 10.258}, "sites": [["Ca", "1a", 0, 0, 0], ["Mg", "2h", "1/3", "2/3", 0.2441], ["Mg", "3j", 0.5047, 0.4953, 0], ["Mg", "3k", 0.4994, 0.5006, 0.5], ["Mg", "6n", 0.8341, 0.1659, 0.2618], ["Ti", "1b", 0, 0, 0.5]], "relaxed_in": "r²SCAN", "starting_structure": "a calculated one from the Alexandria database"}, "values": {"sites": {"Ca": {"Vzz_1e21_V_per_m2": 1.49, "asymmetry": 0.06, "isotope": "43Ca", "quadrupole_coupling_size_MHz": 1.47, "highest_NQR_line_MHz": 0.314}, "Mg1": {"Vzz_1e21_V_per_m2": -0.14, "asymmetry": 0.39, "isotope": "25Mg", "quadrupole_coupling_size_MHz": 0.668, "highest_NQR_line_MHz": 0.195}, "Mg2": {"Vzz_1e21_V_per_m2": -0.45, "asymmetry": 0.62, "isotope": "25Mg", "quadrupole_coupling_size_MHz": 2.19, "highest_NQR_line_MHz": 0.616}, "Mg3": {"Vzz_1e21_V_per_m2": -1.18, "asymmetry": 0.29, "isotope": "25Mg", "quadrupole_coupling_size_MHz": 5.68, "highest_NQR_line_MHz": 1.68}, "Mg4": {"Vzz_1e21_V_per_m2": -0.43, "asymmetry": 0.92, "isotope": "25Mg", "quadrupole_coupling_size_MHz": 2.08, "highest_NQR_line_MHz": 0.557}, "Ti": {"Vzz_1e21_V_per_m2": -0.96, "asymmetry": 0.01, "Vzz_axis": "at right angles to c", "isotope": "49Ti", "quadrupole_coupling_size_MHz": 5.71, "highest_NQR_line_MHz": 1.22}}}, "ground_state": {"method": "r²SCAN", "program": "dft", "energy_above_hull_meV_per_atom": 82, "magnetic_order": "antiferromagnetic"}, "notes_on_the_results": {"notes": ["At Ti, a coarser mesh of k-points changes the gradient by 20%.", "At Ca, Mg1, Mg2, Mg3 and Mg4, a coarser mesh of k-points may change the gradient by up to a quarter, or by 0.04 × 10²¹ V/m² where it is small.", "The gradients are those of the magnetic state, whose order, uneven filling of the orbitals or slight distortion can give a site a gradient or an asymmetry that the structure's symmetry forbids. Where it makes a site's atoms differ, the largest is given. Vzz runs from −0.45 to +0.34 at Mg2, from −1.18 to −1.05 at Mg3 and from −0.43 to −0.39 at Mg4. An NQR line leaves out the hyperfine field of that order, which would split it.", "Where the asymmetry is near 1, Vzz's sign and axis say little.", "The remaining notes are on the crystal's structure and ground state.", "Learned potentials relaxed some other structures of this formula and put them higher, and DFT didn't calculate them, so one may still be lower.", "A non-collinear magnetic order, of which none was calculated, is likely to be lower.", "In its magnetic order, a distortion strains the crystal by up to 0.6% and shifts atoms by up to 0.04 Å, which is averaged out in the structure that is given."]}, "run_times": {"this_property": ["r²SCAN single point with electric field gradients, 2 runs (32 atoms, spin-polarised): 63 s (135 k-points) and 1.9 min (80 k-points) on 16 vCPUs."]}}